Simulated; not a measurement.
{"step": "CH3F* → CH3* + F*", "face": "IrSi(011)", "about": "Part of a network of reactions for the thermal atomic layer deposition of IrSi on itself. The slab was cut from the crystal at rev-vdW-DF2's lattice (a = 5.556, b = 3.295, c = 6.265 Å), and is 7.4 Å thick, with its lowest 50% of atoms held and Si outermost. In rev-vdW-DF2 it had the lowest surface energy, by only 1 to 3%, of 38 endings of 9 low-index faces that aren't polar, each in its smallest cell, at chemical potentials midway between those of the film's equilibria with its two neighbouring solids. In rev-vdW-DF2's tests of this slab with Cl, CO and an adatom, a finer k-mesh than the energies' moved an energy of adsorption by up to 0.03 eV (1.6%), and more held layers by 0.07 eV (4.1%), where the percentages are of those energies' mean size.", "method": "Plane-wave PAW DFT in our DFT code. rev-vdW-DF2 made the structures and vibrations, from starts that learned potentials proposed, and r²SCAN+rVV10, optB88-vdW and RPBE are single points on those structures. optB88-vdW is close kin to rev-vdW-DF2, so their agreement shows little, and RPBE has no dispersion, so it binds large fragments too weakly. A star marks what is adsorbed. Each fragment is alone in its cell on a clean face, where a film that grows is crowded and rough. Energies are electronic, with no zero-point energy unless they say so. The slab is Ir48Si48, with its lowest 48 atoms held, in a cell of 1.57 nm² by 25 Å, with a dipole correction. Its k-mesh is 2×2 shifted for structures and 2×2 shifted for energies, which are extrapolated from a Gaussian smearing of 0.2 eV. Each energy had a search for lower electronic states. rev-vdW-DF2's also tested for a magnet, and the other methods have spin only where it found one. Wavenumbers are with the slab held still, so by the reduced mass the stretch of a bond to one of its atoms is too low, by up to about half where that atom is much the lighter. Reactants and products are each at their lowest found, and apart, from runs that aren't among those timed here. Free molecules and solids were relaxed in rev-vdW-DF2 too, in cells and meshes of their own, and each method has one cutoff for them and the slab. Atoms count as bonded within 1.22 times the sum of their covalent radii plus 0.1 Å, and hollows of different stacking aren't told apart.", "search": "The learned potential PET-MAD began 18 scans and 40 guesses with the bonds half made, and refined the lowest, which it also tried at 24 other places. Another learned potential climbed from 32 copies of the lowest tops. DFT tried 3 of the lowest paths, and a lower one may exist. Moves between sites and conformers are taken to be faster than the step. One calculator jumped between all these structures, which is the likely cause of any warning on its trajectory's energy.", "known_errors": ["Against 15 barriers of small molecules on Ru, Rh, Ir and NiAl, derived from measurements (three are those of functionals that match molecular beams, one of them RPBE), the mean absolute error was 0.41 eV (46% of the mean size) in rev-vdW-DF2, 0.50 (55%) in r²SCAN+rVV10, 0.35 (39%) in optB88-vdW and 0.16 (18%) in RPBE. On average rev-vdW-DF2 put the 7 from the gas 0.56 eV (77%) too low, the 5 splittings on the surface 0.29 eV (31%) too low and the 3 recombinations 0.28 eV (22%) too high. In rev-vdW-DF2, 29 differences between them of over 0.2 eV (0.87 on average) were 58% off, and 86% had the right sign. So rev-vdW-DF2 missed our pass mark (0.2 eV and 25%, with differences under 50% off and 85% right in sign). RPBE met it. Trends between faces are barely tested. No measured case had a halogen, a precursor or a large ligand, or was on Mo or a silicide.", "A random 162 steps were searched again on PET-MAD alone, about three times as hard and from another seed. In rev-vdW-DF2 its top was over 0.1 eV lower (about 14% of a typical barrier) in 24, and that much higher in 11. Only 10 of the lower ones were converged saddles that lead to the products, and those were at most 0.5 eV lower.", "As a test of the program alone, VASP made r²SCAN+rVV10 single points on the same structures for 1099 steps of smaller fragments without spin. Its barriers differed from our DFT code's by a mean 0.004 eV (0.6% of their mean size), and by at most 0.03."], "outcome": "The top is a saddle that was converged on DFT's forces, with a negative curvature along its mode. DFT relaxations from its two sides gave the structures before and after it. Those could stop at 0.05 eV/Å, so either may be a shelf and no true minimum.", "top_above_the_reactants_eV": {"rev-vdW-DF2": 0.44, "r²SCAN+rVV10": 0.39, "optB88-vdW": 0.4, "RPBE": 0.53, "range": "0.14 eV, 32% of their mean size (0.05 eV without RPBE)"}, "top_above_the_free_molecule_eV": {"rev-vdW-DF2": 0.1, "r²SCAN+rVV10": -0.06, "optB88-vdW": 0.05, "RPBE": 0.62, "range": "0.68 eV, 328% of their mean size (0.16 eV without RPBE)", "signs": "differ"}, "reaction_energy_eV": {"rev-vdW-DF2": -2.65, "r²SCAN+rVV10": -2.93, "optB88-vdW": -2.65, "RPBE": -2.65, "range": "0.28 eV, 10% of their mean size (0.28 eV without RPBE)", "signs": "agree"}, "rates": {"about": "By transition-state theory, at kT/h over the highest in free energy of the top and the two sides, with no tunnelling, diffusion or count of equivalent paths. Where two fragments meet, a constant is per site, and is to be multiplied by both coverages. The adsorbate's atoms vibrate harmonically on a rigid slab, with imaginary modes and those under 50 cm⁻¹ raised to that, which understates the entropy of what is loosely bound.", "°C": [200, 300, 400], "forward": {"rev-vdW-DF2_zero_point_change_to_the_top_eV": -0.1, "rev-vdW-DF2_prefactor_over_the_top_at_300_°C_per_s": "1.6e+12", "log10_rate_constant_per_s": {"rev-vdW-DF2": [8.5, 9.2, 9.7], "r²SCAN+rVV10": [9.0, 9.6, 10.1], "optB88-vdW": [8.9, 9.6, 10.0], "RPBE": [7.6, 8.4, 9.0], "range": [1.4, 1.2, 1.1], "range_without_RPBE": [0.5, 0.4, 0.4]}}, "backward": {"rev-vdW-DF2_zero_point_change_to_the_top_eV": -0.05, "rev-vdW-DF2_prefactor_over_the_top_at_300_°C_per_s": "2.5e+13", "log10_rate_constant_per_s": {"rev-vdW-DF2": [-19.0, -13.3, -9.3], "r²SCAN+rVV10": [-21.6, -15.4, -11.1], "optB88-vdW": [-18.7, -13.0, -9.0], "RPBE": [-20.1, -14.2, -10.0], "range": [2.9, 2.4, 2.1], "range_without_RPBE": [2.9, 2.4, 2.1]}}, "from_the_gas": {"about": "Of an ideal gas that is trapped at every collision, and then either leaves or takes this step, on 15 sites a nm².", "collisions_per_site_and_s_at_10_Pa": [14000.0, 13000.0, 12000.0], "log10_chance_per_collision": {"rev-vdW-DF2": [-3.1, -2.8, -2.6], "r²SCAN+rVV10": [-1.4, -1.4, -1.4], "optB88-vdW": [-2.5, -2.3, -2.2], "RPBE": [-8.6, -7.4, -6.5], "range": [7.2, 6.0, 5.1], "range_without_RPBE": [1.7, 1.4, 1.2]}}}, "in_rev-vdW-DF2": {"apart": {"CH3F*": "F to 1 Si", "CH3*": "C to 1 Si", "F*": "F to 1 Si"}, "along_the_path": {"before": {"eV_against_the_top_on_the_structures_mesh": -0.46, "parting_C1–F5_Å": 1.44, "bonded": "F to 1 Si"}, "top": {"eV_against_the_top_on_the_structures_mesh": 0.0, "parting_C1–F5_Å": 1.93, "bonded": "F to 1 Si"}, "after": {"eV_against_the_top_on_the_structures_mesh": -1.97, "parting_C1–F5_Å": 3.14, "bonded": "C to 1 Ir; F to 1 Si"}}, "at_the_top": {"bonds_to_the_slab_Å": {"F5–Si(s)": [1.73]}, "own_bonds_Å": {"C1–H2": 1.09, "C1–H3": 1.09, "C1–H4": 1.09}, "bader_charge_e": -0.44, "bader_charges_e": {"C1": 0.07, "H2": 0.08, "H3": 0.09, "H4": 0.1, "F5": -0.78}, "work_function_eV": {"clean": 4.95, "with_it": 4.64}, "moment_of_the_cell_μB": 0.39, "largest_move_of_a_slab_atom_Å": 0.12, "wavenumbers_cm-1": "330i 62 85 124 138 151 411 667 703 1051 1354 1369 2986 3166 3194", "structure_Å": "C1 0.00 0.00 2.46; H2 -0.24 0.08 3.51; H3 0.70 0.71 2.02; H4 -0.16 -0.94 1.93; F5 -1.60 0.88 1.83; Si(s) -1.82 0.96 0.12"}}, "notes": ["The top's structure and vibrations were found without spin. Its single point has spin, which lowers it by 0.03 eV in rev-vdW-DF2.", "No barrier was sought between the gas and its adsorbed state."], "doubts": ["Some of these results are doubtful; see the notes after them."], "notes_on_the_results": {"doubts": ["The top has a force of 0.50 eV/Å in the run that gave its energy."]}, "run_times": ["a search for a fragment's poses with the learned potential PET-MAD (101 atoms): 161 s on 16 vCPUs (AMD EPYC).", "a search for a step's saddles with the learned potential PET-MAD (101 atoms): 975 s on 16 vCPUs (AMD EPYC).", "rev-vdW-DF2 search for a saddle and its ends in our DFT code, with the learned potential PET-MAD choosing the steps (101 atoms): 4,588 s on 16 vCPUs (AMD EPYC).", "rev-vdW-DF2 relaxation of a slab in our DFT code (96 atoms): 55 s on 16 vCPUs (AMD EPYC).", "rev-vdW-DF2 single point on a slab in our DFT code, with a search for lower electronic states, 3 runs (96 to 101 atoms): 29 to 1,187 s each on 16 vCPUs (AMD EPYC, Intel Xeon).", "r²SCAN+rVV10 single point on a slab in our DFT code, with a search for lower electronic states, 2 runs (96 to 101 atoms): 116 to 1,295 s each on 16 vCPUs (AMD EPYC, Intel Xeon).", "optB88-vdW single point on a slab in our DFT code, with a search for lower electronic states, 2 runs (96 to 101 atoms): 31 to 224 s each on 16 vCPUs (AMD EPYC).", "RPBE single point on a slab in our DFT code, with a search for lower electronic states, 2 runs (96 to 101 atoms): 21 to 516 s each on 16 vCPUs (AMD EPYC, Intel Xeon).", "searches for saddles and their ends with a learned potential, and not DFT (101 atoms): 67 s on one shared H100.", "rev-vdW-DF2 force constants of an adsorbate by finite differences in our DFT code (101 atoms): 3,515 s on 16 vCPUs (Intel Xeon)."]}